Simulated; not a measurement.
{"material": "amorphous SiO₂/largely crystalline HfO₂ with an oxide layer of 50% Ge and 50% La", "family": "dipole layers between amorphous silica and largely crystalline hafnia", "design": {"dopant": "Ge", "codopant": "La", "share": 50}, "added_cations_1e14_per_cm2": {"Ge": 3.63, "La": 3.63}, "method": "Learned potentials made this structure. NEP89 quenched the two films, and PET-MAD relaxed them, and then, with every mass set to 25 u, melted the middle of the stack at 5000 K, held it at 3200 K for 4.5 ps, cooled it to 1400 K in 9 ps and then to 100 K, and relaxed it. r²SCAN at 500 eV (PAW, Γ point, dipole correction) then relaxed it for up to 12 steps, towards 0.12 eV/Å. Atoms tagged 0 stayed where the potentials put them, and those tagged 2 moved as one body. The undoped stacks' and crystalline oxides' values were calculated beforehand in the DFT code, with the same PAW files. A threshold shift is the vacuum step of a blank, which is the same stack with a layer of HfO₂, less this stack's.", "check_against_measurements": "This method missed its check: for six elements, differences between mean shifts were 0.32 V off, where 0.25 was allowed and predicting no change gives 0.44. That supports a large change's direction, and not its size. The other quantities are unchecked. No measured shift was compared for Ge.", "limits": "There is no silicon channel, gate metal or fixed charge, and the layer was put at the interface by hand. The potentials have no explicit long-range electrostatics. PET-MAD's energies favour large dipoles more than r²SCAN's do, so it probably exaggerates differences between layers. The slab's free faces can set its gap. The melt's height is fixed by an assumed volume for each oxide, which the added thickness mostly repeats.", "note": "This is one small glass. Its step scatters from glass to glass by 0.6 to 1.2 V, depending on the layer, so only the mean of many is a prediction. A state's shares are as the DFT code divides it among the atoms, and another division would give other shares.", "zero_of_the_shifts": "The blank only adds HfO₂ to HfO₂, which should shift nothing, yet its vacuum step lies 0.26 ± 0.05 V from that of the stack with no layer, for an unknown cause. So the zero of these shifts is unsure by about that much, and those from the blank were mostly more negative than the measured ones.", "threshold_shift_of_all_cells_V": {"mean": -0.325, "standard_error": 0.071, "cells": 128, "mean_from_the_stack_with_no_layer": -0.06}, "r2SCAN": {"vacuum_step_hafnia_less_silica_eV": -1.456, "slab_gap_eV": 3.852, "highest_filled_state_shares": {"O": 0.95, "Si": 0.0, "Hf": 0.03, "La": 0.01, "Ge": 0.01}, "lowest_empty_state_shares": {"O": 0.43, "Si": 0.0, "Hf": 0.56, "La": 0.0, "Ge": 0.0}, "threshold_shift_V": 0.285, "largest_force_left_eV_per_angstrom": 0.115, "dopants": {"Ge": {"effective_coordination_number": 4.37, "oxygen_bond_angstrom": 1.793, "share_of_its_oxygens_on_Si": 0.4, "share_of_its_oxygens_on_Hf": 0.47}, "La": {"effective_coordination_number": 5.02, "oxygen_bond_angstrom": 2.388, "share_of_its_oxygens_on_Si": 0.47, "share_of_its_oxygens_on_Hf": 0.58}}, "Si_O_Si_bridges": 41, "oxygens_on_one_Si": 14, "O_O_bonds": 0}, "structure_from_the_learned_potentials": {"cell_angstrom": [10.5, 10.5, 29.0], "elements": "O O O O O Si Si O O O O O O O Si O O Si O O O Si Si Si Si O O Si O O O Si O Si O O O O O O O Si O O O Si O Si O O Si Si O O Si O Si O O Si Si O O O Si O Si O O Si O Si Hf Hf Hf Hf Hf O O O O Hf O O Hf O Hf Hf Hf O O O O Hf O Hf O O O O O O O O O O O O O O O Hf Hf O Hf O Hf O O O Hf O Hf O O O O Hf O Hf O Hf Hf Hf O O O O O O O O O Hf O O O O O La Ge Ge La Ge O O O La O O O O Ge O La O", "tags": "1110111100111110000111101000101100000110110110000100000100101100011000012121212121222121221112221112222122112112122122121111221111112122122122111111111111111111111111", "positions_angstrom": [[4.54, 6.147, 11.318], [7.225, 5.594, 12.189], [2.413, 4.827, 10.042], [6.349, 4.383, 5.8], [6.896, 9.076, 9.125], [2.902, 6.069, 11.041], [2.848, 2.321, 11.49], [9.143, 6.643, 14.041], [3.03, 7.819, 6.153], [0.044, 4.913, 8.531], [10.387, 0.423, 9.904], [7.745, 7.366, 17.445], [7.745, 0.106, 11.091], [4.075, 8.886, 12.691], [3.785, 10.113, 11.673], [4.617, 9.996, 6.321], [5.6, 1.878, 5.807], [1.66, 4.864, 8.587], [2.139, 3.711, 7.555], [7.025, 8.16, 11.594], [5.164, 10.463, 10.89], [6.357, 1.012, 11.305], [2.467, 8.725, 9.444], [7.954, 4.515, 6.065], [8.031, 5.54, 13.614], [3.749, 8.804, 8.502], [10.024, 2.492, 7.486], [2.183, 3.877, 5.934], [6.297, 2.311, 10.301], [4.959, 3.397, 7.88], [2.391, 7.385, 10.282], [9.372, 2.539, 13.642], [3.728, 3.622, 5.504], [8.817, 10.15, 6.201], [9.662, 0.844, 5.469], [1.021, 2.878, 5.339], [1.15, 9.013, 8.5], [6.285, 1.25, 12.868], [6.529, 6.488, 9.442], [2.187, 6.271, 7.992], [1.309, 2.368, 10.97], [3.45, 3.193, 14.398], [5.723, 0.973, 8.279], [9.285, 8.645, 10.029], [2.628, 9.853, 10.57], [6.803, 7.678, 8.352], [1.872, 5.429, 5.526], [10.202, 9.527, 8.983], [5.679, 7.827, 7.183], [2.911, 1.747, 15.059], [5.149, 3.364, 6.252], [10.038, 2.383, 5.859], [9.385, 9.998, 7.702], [8.171, 4.303, 7.68], [5.798, 0.552, 6.697], [3.785, 2.376, 10.106], [9.48, 3.697, 8.428], [8.848, 3.365, 5.319], [9.595, 1.814, 12.198], [4.233, 8.568, 6.988], [7.771, 9.114, 10.477], [9.422, 2.969, 9.884], [7.244, 10.468, 6.318], [8.555, 5.945, 5.548], [9.135, 7.288, 6.268], [2.963, 3.36, 12.789], [5.133, 2.289, 9.122], [8.223, 7.359, 7.626], [0.26, 7.228, 6.445], [1.817, 6.752, 6.481], [8.934, 8.699, 5.466], [10.294, 1.832, 10.703], [0.896, 1.315, 23.245], [4.44, 4.722, 19.212], [3.49, 3.065, 22.16], [1.171, 8.406, 19.682], [8.738, 6.565, 22.137], [3.297, 3.274, 20.091], [2.374, 4.814, 21.865], [1.248, 6.55, 20.307], [7.619, 4.816, 21.852], [1.185, 4.661, 19.736], [4.861, 3.069, 23.634], [7.303, 10.059, 23.67], [6.155, 1.313, 23.256], [8.683, 10.182, 20.018], [3.491, 6.567, 22.157], [0.796, 1.218, 15.889], [8.736, 10.065, 22.136], [2.047, 3.063, 23.681], [4.944, 4.841, 17.2], [2.447, 8.038, 18.234], [3.22, 9.595, 15.16], [6.156, 4.815, 23.254], [10.105, 3.065, 23.612], [0.9, 4.812, 23.247], [7.099, 1.287, 18.079], [7.728, 9.768, 16.388], [0.286, 2.639, 14.464], [4.9, 1.321, 21.675], [4.901, 8.315, 21.673], [7.304, 6.565, 23.668], [2.046, 6.565, 23.674], [5.925, 8.267, 14.831], [7.62, 8.314, 21.849], [10.147, 1.318, 21.655], [6.339, 9.215, 18.933], [8.572, 2.804, 19.993], [10.148, 8.319, 21.657], [4.61, 9.898, 17.425], [10.093, 1.516, 17.387], [6.157, 8.312, 23.252], [6.332, 6.343, 16.498], [7.304, 3.066, 23.67], [0.899, 8.316, 23.245], [4.694, 7.261, 17.274], [3.489, 10.068, 22.157], [4.86, 10.068, 23.629], [2.659, 4.352, 15.276], [2.045, 10.066, 23.678], [2.651, 1.284, 19.333], [6.232, 3.76, 19.568], [6.298, 1.811, 19.822], [3.395, 9.925, 20.043], [10.106, 6.566, 23.611], [4.86, 6.567, 23.633], [4.639, 1.573, 18.915], [4.336, 8.392, 18.959], [8.233, 6.514, 20.054], [2.982, 6.066, 16.56], [10.094, 4.804, 18.646], [8.229, 4.69, 19.147], [8.737, 3.066, 22.137], [9.917, 1.269, 19.336], [2.372, 1.317, 21.862], [10.148, 4.813, 21.659], [2.435, 0.916, 17.293], [2.375, 8.319, 21.864], [4.898, 4.82, 21.674], [0.97, 10.49, 19.583], [10.104, 10.071, 23.611], [7.619, 1.314, 21.859], [4.202, 6.565, 19.934], [8.155, 8.32, 19.215], [1.105, 6.494, 15.977], [2.552, 4.989, 18.291], [5.007, 3.331, 14.561], [0.126, 10.034, 15.312], [8.331, 1.781, 14.596], [9.896, 8.044, 16.154], [6.369, 10.32, 17.332], [6.228, 6.585, 11.169], [6.681, 3.005, 15.902], [4.225, 8.362, 14.393], [7.511, 4.77, 17.346], [3.22, 0.972, 12.327], [2.055, 6.001, 12.376], [0.855, 5.23, 13.974], [6.954, 5.377, 14.815], [3.622, 6.798, 14.775], [5.573, 0.834, 15.8], [10.046, 8.315, 18.514], [3.804, 0.444, 16.119], [0.989, 2.553, 19.585], [7.284, 10.14, 14.1], [8.946, 4.135, 13.47]]}, "structure_after_r2SCAN": {"cell_angstrom": [10.5, 10.5, 29.0], "elements": "O O O O O Si Si O O O O O O O Si O O Si O O O Si Si Si Si O O Si O O O Si O Si O O O O O O O Si O O O Si O Si O O Si Si O O Si O Si O O Si Si O O O Si O Si O O Si O Si Hf Hf Hf Hf Hf O O O O Hf O O Hf O Hf Hf Hf O O O O Hf O Hf O O O O O O O O O O O O O O O Hf Hf O Hf O Hf O O O Hf O Hf O O O O Hf O Hf O Hf Hf Hf O O O O O O O O O Hf O O O O O La Ge Ge La Ge O O O La O O O O Ge O La O", "tags": "1110111100111110000111101000101100000110110110000100000100101100011000012121212121222121221112221112222122112112122122121111221111112122122122111111111111111111111111", "positions_angstrom": [[4.56, 6.121, 11.261], [7.332, 5.553, 11.927], [2.396, 4.838, 10.048], [6.349, 4.383, 5.8], [6.895, 9.082, 9.104], [2.925, 6.09, 11.019], [2.834, 2.329, 11.408], [9.155, 6.649, 13.82], [3.03, 7.819, 6.153], [0.044, 4.913, 8.531], [10.384, 0.413, 9.87], [7.762, 7.415, 17.071], [7.755, 0.112, 11.031], [4.174, 8.864, 12.506], [3.82, 10.15, 11.587], [4.617, 9.996, 6.321], [5.6, 1.878, 5.807], [1.66, 4.864, 8.587], [2.139, 3.711, 7.555], [7.022, 8.156, 11.55], [5.177, 10.526, 10.785], [6.378, 1.039, 11.239], [2.464, 8.738, 9.433], [7.954, 4.515, 6.065], [8.072, 5.526, 13.375], [3.749, 8.804, 8.502], [10.024, 2.492, 7.486], [2.183, 3.877, 5.934], [6.318, 2.352, 10.262], [4.959, 3.397, 7.88], [2.403, 7.397, 10.256], [9.398, 2.575, 13.505], [3.728, 3.622, 5.504], [8.817, 10.15, 6.201], [9.662, 0.844, 5.469], [1.021, 2.878, 5.339], [1.15, 9.013, 8.5], [6.324, 1.244, 12.803], [6.496, 6.477, 9.382], [2.187, 6.271, 7.992], [1.306, 2.346, 10.868], [3.423, 3.26, 14.242], [5.723, 0.973, 8.279], [9.29, 8.636, 10.026], [2.624, 9.889, 10.531], [6.803, 7.678, 8.352], [1.872, 5.429, 5.526], [10.202, 9.527, 8.983], [5.679, 7.827, 7.183], [2.934, 1.787, 14.88], [5.149, 3.364, 6.252], [10.038, 2.383, 5.859], [9.385, 9.998, 7.702], [8.171, 4.303, 7.68], [5.798, 0.552, 6.697], [3.786, 2.391, 10.05], [9.48, 3.697, 8.428], [8.848, 3.365, 5.319], [9.593, 1.738, 12.128], [4.233, 8.568, 6.988], [7.775, 9.112, 10.446], [9.405, 2.964, 9.873], [7.244, 10.468, 6.318], [8.555, 5.945, 5.548], [9.135, 7.288, 6.268], [2.875, 3.408, 12.658], [5.142, 2.295, 9.104], [8.223, 7.359, 7.626], [0.26, 7.228, 6.445], [1.817, 6.752, 6.481], [8.934, 8.699, 5.466], [10.292, 1.816, 10.646], [0.889, 1.352, 22.879], [4.439, 4.755, 18.885], [3.483, 3.103, 21.794], [1.19, 8.438, 19.307], [8.732, 6.603, 21.771], [3.313, 3.294, 19.746], [2.367, 4.851, 21.499], [1.197, 6.591, 19.962], [7.612, 4.854, 21.486], [1.151, 4.702, 19.38], [4.854, 3.107, 23.268], [7.296, 10.097, 23.304], [6.148, 1.351, 22.89], [8.706, 10.208, 19.663], [3.484, 6.604, 21.792], [0.822, 1.185, 15.58], [8.73, 10.102, 21.77], [2.041, 3.1, 23.316], [4.945, 4.907, 16.897], [2.513, 8.03, 17.91], [3.29, 9.576, 14.896], [6.149, 4.852, 22.888], [10.098, 3.102, 23.246], [0.893, 4.85, 22.881], [7.13, 1.334, 17.799], [7.811, 9.831, 16.21], [0.336, 2.686, 14.269], [4.894, 1.359, 21.309], [4.894, 8.353, 21.308], [7.297, 6.603, 23.302], [2.039, 6.603, 23.308], [6.086, 8.32, 14.652], [7.613, 8.352, 21.484], [10.141, 1.356, 21.29], [6.369, 9.278, 18.683], [8.579, 2.849, 19.64], [10.141, 8.356, 21.291], [4.635, 9.891, 17.164], [10.13, 1.499, 17.061], [6.15, 8.35, 22.886], [6.306, 6.435, 16.132], [7.297, 3.104, 23.304], [0.893, 8.354, 22.879], [4.801, 7.314, 17.128], [3.482, 10.106, 21.791], [4.853, 10.106, 23.263], [2.648, 4.408, 15.125], [2.038, 10.103, 23.312], [2.637, 1.323, 19.004], [6.241, 3.804, 19.219], [6.274, 1.86, 19.489], [3.405, 9.981, 19.705], [10.1, 6.604, 23.246], [4.853, 6.604, 23.268], [4.634, 1.633, 18.527], [4.407, 8.434, 18.753], [8.254, 6.571, 19.68], [3.014, 6.223, 16.367], [10.088, 4.822, 18.259], [8.226, 4.741, 18.799], [8.73, 3.103, 21.771], [9.912, 1.296, 18.998], [2.365, 1.355, 21.496], [10.141, 4.851, 21.293], [2.402, 0.807, 17.011], [2.368, 8.356, 21.498], [4.891, 4.857, 21.308], [0.97, 10.518, 19.288], [10.097, 10.108, 23.245], [7.612, 1.352, 21.493], [4.15, 6.581, 19.653], [8.195, 8.361, 18.811], [1.196, 6.66, 15.649], [2.551, 5.035, 17.988], [4.981, 3.391, 14.285], [-0.004, 10.105, 14.87], [8.356, 1.889, 14.492], [9.892, 8.075, 15.782], [6.378, 10.368, 17.058], [6.228, 6.584, 11.098], [6.602, 3.074, 15.685], [4.383, 8.374, 14.198], [7.512, 4.848, 17.022], [3.256, 1.001, 12.263], [2.137, 6.108, 12.383], [0.846, 5.2, 13.823], [6.948, 5.363, 14.507], [3.987, 6.754, 14.658], [5.592, 0.846, 15.564], [10.09, 8.366, 18.122], [3.827, 0.438, 15.88], [0.99, 2.592, 19.238], [7.521, 10.205, 13.926], [9.008, 4.148, 13.233]]}, "run_times": ["melt and quench of 2 cells with the learned potential PET-MAD, 64 runs (166 atoms): 2,904 to 7,029 s each on 4 vCPUs (AMD EPYC, Intel Xeon).", "r²SCAN relaxation, 128 runs (166 atoms): 100 to 1,535 s each on 16 vCPUs (AMD EPYC, Intel Xeon).", "HSE06 single point, 4 runs (166 atoms): 404 to 807 s each on 16 vCPUs (AMD EPYC, Intel Xeon)."]}